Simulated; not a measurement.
{"step": "Ru(CH3)Cp(CO)2* → Ru(CH2)Cp(CO)2* + H*", "covered_by": "(Cp)*, 3 in the cell, or 1.9 a nm²", "abbreviations": {"Cp": "cyclopentadienyl, C5H5"}, "face": "Ru(0001)", "about": "Part of a network of reactions for the thermal atomic layer deposition of Ru on itself. The slab was cut from the crystal at rev-vdW-DF2's lattice (a = 2.711, c = 4.276 Å), and is 6.4 Å thick, with its lowest 50% of atoms held. In rev-vdW-DF2's tests of this slab with Cl, CO and an adatom, a finer k-mesh than the energies' moved an energy of adsorption by up to 0.01 eV (0.5%), a wider cell (where the site was the same) by 0.01 eV (0.6%), and more held layers by 0.07 eV (3.3%), where the percentages are of those energies' mean size.", "method": "Plane-wave PAW DFT in our DFT code. rev-vdW-DF2 made the structures and vibrations, from starts that learned potentials proposed, and r²SCAN+rVV10, optB88-vdW and RPBE are single points on those structures. optB88-vdW is close kin to rev-vdW-DF2, so their agreement shows little. RPBE has no dispersion, so it binds large fragments too weakly, to the slab and to each other. A star marks what is adsorbed. Energies are electronic, with no zero-point energy unless they say so. PET-MAD ran with D3 dispersion. The slab is Ru100, with its lowest 50 atoms held, in a cell of 1.59 nm² by 25 Å, with a dipole correction. Its k-mesh is 2×2 shifted for structures and 3×3 shifted for energies, which are extrapolated from a Gaussian smearing of 0.2 eV. Each energy had a search for lower electronic states. rev-vdW-DF2's also tested for a magnet, and the other methods have spin only where it found one. In a bond or a structure the slab's atoms are marked (s) and the layer's (l), and z is from the slab's highest atom under the layer alone. Atoms count as bonded within 1.22 times the sum of their covalent radii plus 0.1 Å, and hollows of different stacking aren't told apart. Wavenumbers are with the slab held still, so by the reduced mass the stretch of a bond to one of its atoms is too low, by up to about half where that atom is much the lighter. The layer is held still too, so the stretch of a heavy atom's bond to one of its light atoms can be several times too low. The layer's copies are spectators, and whatever the equation names is added to them. Every structure has that same count, which stay whole on the slab but are arranged anew, and its energy is taken against the layer alone, as its own search arranged it, which needn't be the lowest way. What is added can squeeze the spectators into the rest of a small cell, which can cost more than on a wide face at this coverage. Only a metal atom that is added, bare or in a complex, may bond to spectators, and not if one of its ligands is their like. Any other bond to one counts as another species, and so as another step. Whether such a layer would form, or last at a process's temperature, isn't tested here. Each reactant and product is at its lowest found, in a cell of its own with the whole layer. But Ru(CH3)Cp(CO)2* was sought by landing the free molecule, so a lower form may lie behind a barrier. A path may pass through such a form, and the values still count from the given one.", "the_layer_alone_in_rev-vdW-DF2": {"copies_by_their_bonds": {"C to 1 Ru (×5)": 3}}, "search": "The learned potential PET-MAD began 18 scans and 40 guesses with the bonds half made, tried tops in 64 further arrangements of the spectators, and refined the lowest. A further search put DFT's top on the clean face among the spectators. DFT tried only the lowest few paths, and a lower one may exist. Moves between sites, of the spectators too, are taken to be faster than the step.", "known_errors": ["Against 15 barriers of small molecules on Ru, Rh, Ir and NiAl, derived from measurements (three are those of functionals that match molecular beams, one of them RPBE), the mean absolute error was 0.41 eV (46% of the mean size) in rev-vdW-DF2, 0.50 (55%) in r²SCAN+rVV10, 0.35 (39%) in optB88-vdW and 0.16 (18%) in RPBE. On average rev-vdW-DF2 put the 7 from the gas 0.56 eV (77%) too low, the 5 splittings on the surface 0.29 eV (31%) too low and the 3 recombinations 0.28 eV (22%) too high. In rev-vdW-DF2, 29 differences between them of over 0.2 eV (0.87 on average) were 58% off, and 86% had the right sign. So rev-vdW-DF2 missed our pass mark (0.2 eV and 25%, with differences under 50% off and 85% right in sign). RPBE met it. Trends between faces are barely tested. No measured case had a halogen, a precursor or a large ligand, or was on Mo or a silicide.", "In all 26 whole reactions that were checked against tabulated enthalpies (of metal halides, carbonyls and RuO₄), all four methods put the way from the gaseous precursor to the film too far uphill, by a mean 1.6 to 1.9 eV a molecule (47% to 57% of the mean size). Their spread doesn't show this error, and how it's shared among the steps is unknown.", "That check is of clean faces. Among spectators only two values were checked, water's binding among O on Ru and CO's barrier to burning among O on Rh (with 0.44 of a layer, against the measured 0.5), and the mean absolute error was 0.18 eV (20% of the mean size) in rev-vdW-DF2, 0.33 (37%) in r²SCAN+rVV10, 0.18 (21%) in optB88-vdW and 0.27 (30%) in RPBE. These are too few for a pass.", "A lower arrangement may exist. A fragment that is no step's reactant has seldom had such a start.", "Of 161 random states and tops on covered faces, a search twice as long from another seed found one lower by over 0.1 eV for 29 (18%), by 1.12 eV at most, and only a higher one for 25. It found one for 1 of the 2 that had none.", "In 14 random cases with no spin in the narrower cells, VASP's r²SCAN+rVV10 gave the saddles' heights over their two ends within 0.008 eV of this program's on average (1.0% of their mean size), and 0.04 eV at worst."], "outcome": "The top is a saddle that was converged on DFT's forces, with a negative curvature along its mode. DFT relaxations from its two sides gave the structures before and after it. Those could stop at 0.05 eV/Å, so either may be a shelf and no true minimum.", "top_above_the_reactants_eV": {"covered": {"rev-vdW-DF2": 0.56, "r²SCAN+rVV10": 0.55, "optB88-vdW": 0.67, "RPBE": 0.61, "range": "0.12 eV, 20% of their mean size (0.12 eV without RPBE)"}}, "top_above_the_free_molecule_eV": {"covered": {"rev-vdW-DF2": -2.31, "r²SCAN+rVV10": -2.82, "optB88-vdW": -2.07, "RPBE": 0.73, "range": "3.55 eV, 179% of their mean size (0.75 eV without RPBE)", "signs": "differ, but only by RPBE's"}, "clean": {"rev-vdW-DF2": -2.52, "r²SCAN+rVV10": -3.08, "optB88-vdW": -2.24, "RPBE": -0.02}}, "rise_of_the_top_from_the_clean_face_eV": {"rev-vdW-DF2": 0.21, "r²SCAN+rVV10": 0.26, "optB88-vdW": 0.18, "RPBE": 0.74, "range": "0.56 eV, 161% of their mean size (0.08 eV without RPBE)", "signs": "agree"}, "entrance": "PET-MAD pressed the molecule through the layer onto the slab and lifted it off in several ways, and DFT relaxed only the highest point of the lowest one or two, with the height of its centre held and springs that keep its bonds from stretching far, which can raise it. A point whose layer then moved by over 0.8 Å is passed over, so the easiest way in may be lower. It lay 4.1 Å from the slab, and at -0.25 eV against the free molecule in rev-vdW-DF2. So no clear barrier over the gas was seen, but the potential may hide one further in.", "rates": {"about": "By transition-state theory, at kT/h over the highest in free energy of the top and the two sides, with no tunnelling, diffusion or count of equivalent paths. Where two fragments meet, a constant is per site, and is to be multiplied by both coverages. The adsorbate's atoms vibrate harmonically on a rigid slab, with imaginary modes and those under 50 cm⁻¹ raised to that, which understates the entropy of what is loosely bound. They leave out the layer's own vibrations and the entropy of its arrangements. The products apart have no energy here, so no rise to them is counted.", "°C": [200, 300, 400], "forward": {"rev-vdW-DF2_zero_point_change_to_the_top_eV": -0.15, "rev-vdW-DF2_prefactor_over_the_top_at_300_°C_per_s": "3.5e+12", "log10_rate_constant_per_s": {"rev-vdW-DF2": [8.2, 9.0, 9.6], "r²SCAN+rVV10": [8.3, 9.1, 9.6], "optB88-vdW": [7.0, 8.0, 8.7], "RPBE": [7.7, 8.6, 9.2], "range": [1.3, 1.1, 0.9], "range_without_RPBE": [1.3, 1.1, 0.9]}}, "from_the_gas": {"about": "Of an ideal gas that is trapped at every collision, and then either leaves or takes this step, on 15 sites a nm². It assumes a free way to where the path begins, which may be a ready hole in the layer, so the real chance may be orders of magnitude lower.", "collisions_per_site_and_s_at_10_Pa": [5200.0, 4800.0, 4400.0], "log10_chance_per_collision_if_the_way_in_is_free": {"rev-vdW-DF2": [0.0, 0.0, 0.0], "r²SCAN+rVV10": [0.0, 0.0, 0.0], "optB88-vdW": [0.0, 0.0, 0.0], "RPBE": [-13.3, -12.2, -11.3], "range": [13.3, 12.2, 11.3], "range_without_RPBE": [0.0, 0.0, 0.0]}}}, "in_rev-vdW-DF2": {"apart": {"Ru(CH3)Cp(CO)2*": "Ru to 3 Ru; C to 3 Ru (×2); O to 1 Ru (×2)", "H*": "H to 3 Ru"}, "along_the_path": {"before": {"eV_against_the_top_on_the_structures_mesh": -0.56, "parting_C2–H4_Å": 1.1, "bonded": "Ru to 3 Ru; C to 3 Ru (×2); O to 1 Ru (×2)"}, "top": {"eV_against_the_top_on_the_structures_mesh": 0.0, "parting_C2–H4_Å": 1.49, "bonded": "Ru to 3 Ru; C to 1 Ru; H to 1 Ru; C to 2 Ru; O to 1 Ru (×2); C to 3 Ru"}, "after": {"eV_against_the_top_on_the_structures_mesh": -0.61, "parting_C2–H4_Å": 2.86, "bonded": "Ru to 3 Ru; C to 1 Ru; H to 3 Ru; C to 2 Ru; O to 1 Ru (×2); C to 3 Ru"}}, "at_the_top": {"bonds_to_the_slab_Å": {"Ru1–Ru(s)": [2.71, 2.8, 2.85], "C2–Ru(s)": [2.19], "H4–Ru(s)": [1.81], "C16–Ru(s)": [1.98, 2.23], "O17–Ru(s)": [2.24], "C18–Ru(s)": [2.02, 2.13, 2.3], "O19–Ru(s)": [2.17]}, "own_bonds_Å": {"Ru1–C2": 2.14, "Ru1–C6": 2.32, "Ru1–C8": 2.31, "C6–C8": 1.43, "Ru1–C10": 2.24, "C8–C10": 1.42, "Ru1–C12": 2.22, "C10–C12": 1.44, "Ru1–C14": 2.27, "C6–C14": 1.43, "C12–C14": 1.43, "Ru1–C16": 2.04, "C16–O17": 1.25, "Ru1–C18": 2.05, "C18–O19": 1.27}, "bader_charge_e": -1.23, "bader_charges_e": {"Ru1": 0.67, "C2": -0.3, "C6": -0.1, "C8": -0.08, "C10": -0.09, "C12": -0.1, "C14": -0.09, "C16": 0.42, "O17": -1.11, "C18": 0.3, "O19": -1.08}, "work_function_eV": {"the_layer_alone": 3.97, "with_it": 3.71}, "wavenumbers_cm-1": "752i 54 61 72 96 120 143 164 193 277 287 301 305 312 328 343 364 371 410 430 449 532 551 570 578 602 767 785 796 810 813 814 873 883 946 989 997 1007 1042 1043 1105 1242 1286 1314 1335 1338 1364 1404 1408 1421 2957 3043 3125 3133 3141 3146 3155", "to_the_nearest_spectators_Å": ["O19–H(l) 2.10", "H7–H(l) 2.33", "O17–H(l) 2.43"], "structure_Å": "Ru1 0.00 0.00 2.33; C2 1.81 1.14 2.33; H3 1.66 2.15 2.74; H4 2.73 1.56 1.23; H5 2.60 0.59 2.84; C6 -1.61 -1.26 3.42; H7 -2.35 -1.85 2.88; C8 -0.33 -1.71 3.84; H9 0.09 -2.70 3.65; C10 0.36 -0.63 4.46; H11 1.36 -0.66 4.87; C12 -0.52 0.52 4.43; H13 -0.30 1.50 4.83; C14 -1.74 0.12 3.79; H15 -2.59 0.76 3.58; C16 -0.58 1.79 1.54; O17 -0.49 2.91 2.07; C18 1.41 -1.18 1.41; O19 2.42 -1.65 2.02; Ru(s) 0.03 -1.65 0.00; Ru(s) -1.37 0.79 0.02; Ru(s) 1.47 0.78 0.19; Ru(s) 0.06 3.17 -0.09; Ru(s) 2.85 -1.62 -0.10; H(l) 2.75 -3.68 2.47; H(l) -4.44 -0.88 2.57; H(l) 1.45 4.33 2.51"}}, "notes": ["In RPBE the reactant lies above the free molecule at this structure, so barriers and rates from that state mean little there."], "run_times": ["a search for a fragment's layers with the learned potential PET-MAD (180 atoms): 3,117 s on 16 vCPUs (AMD EPYC).", "anneals by molecular dynamics, and relaxations with a learned potential, and not DFT (130 atoms): 112 s on one shared H100.", "relaxations with a learned potential, and not DFT (130 atoms): 1 s on one shared H100.", "rev-vdW-DF2 relaxation of a slab in our DFT code, 4 runs (130 atoms): 353 to 556 s each on 16 vCPUs (AMD EPYC).", "rev-vdW-DF2 single point on a slab in our DFT code, with a search for lower electronic states, 3 runs (130 to 149 atoms): 96 to 1,251 s each on 16 vCPUs (AMD EPYC).", "a search for a fragment's poses with the learned potential PET-MAD (119 atoms): 1,992 s on 16 vCPUs (Intel Xeon).", "a search for a step's saddles with the learned potential PET-MAD, 3 runs (119 to 149 atoms): 765 to 1,938 s each on 16 vCPUs (AMD EPYC, Intel Xeon).", "a search for a fragment's poses among spectators with the learned potential PET-MAD (149 atoms): 1,845 s on 16 vCPUs (AMD EPYC).", "rev-vdW-DF2 search for a saddle and its ends in our DFT code, with the learned potential PET-MAD choosing the steps, 3 runs (149 atoms): 1,208 to 3,386 s each on 16 vCPUs (AMD EPYC, Intel Xeon).", "r²SCAN+rVV10 single point on a slab in our DFT code, with a search for lower electronic states, 2 runs (130 to 149 atoms): 556 to 764 s each on 16 vCPUs (Intel Xeon).", "optB88-vdW single point on a slab in our DFT code, with a search for lower electronic states, 2 runs (130 to 149 atoms): 99 to 174 s each on 16 vCPUs (AMD EPYC, Intel Xeon).", "RPBE single point on a slab in our DFT code, with a search for lower electronic states, 2 runs (130 to 149 atoms): 92 to 159 s each on 16 vCPUs (AMD EPYC, Intel Xeon).", "rev-vdW-DF2 force constants of an adsorbate by finite differences in our DFT code, 4 runs (149 atoms): 1,165 to 1,742 s each on 16 vCPUs (AMD EPYC, Intel Xeon)."]}